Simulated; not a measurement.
{"formula": "CaHf4N6", "space_group": "Cmcm", "property": "spin–orbit splittings at the band edges", "method": {"name": "r²SCAN with spin–orbit coupling", "program": "dft", "known_error": "In our tests on 11 semiconductors with no atom heavier than tellurium, r²SCAN's split-off energies were typically 5% under the measured ones (in Carrier and Wei, arXiv:cond-mat/0403409), while its gaps are usually too narrow, and its spin splittings have had only one test against measurement (Sakano et al., arXiv:1205.3005)."}, "notes": ["The bands, and so the gap, were made self-consistent with spin–orbit coupling, with no atom moved.", "The crystal has an inversion, which with time reversal keeps every level twofold, so no band's spins are split.", "Coordinates of k are in the reciprocal axes of the conventional cell."], "structure": {"cell": {"a": 3.177, "b": 10.59, "c": 16.545}, "sites": [["Ca", "4c", 0, 0.1526, 0.25], ["Hf", "8f", 0, 0.103, 0.641], ["Hf", "8f", 0, 0.3683, 0.5484], ["N", "4a", 0, 0, 0], ["N", "4c", 0, 0.8158, 0.25], ["N", "8f", 0, 0.2659, 0.0791], ["N", "8f", 0, 0.4727, 0.6539]], "relaxed_in": "r²SCAN", "starting_structure": "a calculated one from the Alexandria database"}, "values": {"r²SCAN_gap_without_the_coupling_eV": 1.03, "r²SCAN_gap_with_the_coupling_eV": 1.03, "valence_top_at": "zone-boundary point k = (0, 1, 0)", "conduction_bottom_at": "zone-boundary point k = (0, 1, 0)", "valence_spin_splitting_meV": 0, "valence_spin_splitting_coefficient_α_eV_Å": 0, "conduction_spin_splitting_meV": 0, "conduction_spin_splitting_coefficient_α_eV_Å": 0}, "ground_state": {"method": "r²SCAN", "program": "dft", "energy_above_hull_meV_per_atom": 0, "magnetic_order": "none"}, "notes_on_the_results": {"notes": ["Without the coupling, neither edge is a threefold level that lies clear of the other bands, so no split-off energy is given.", "The remaining notes are on the crystal's structure and ground state.", "At its size, the gap in r²SCAN is typically 20 to 40% too narrow, by our tests, and can be under half the real one."]}, "run_times": {"this_property": ["r²SCAN+SOC single point with band energies (22 atoms, 40 k-points, with a search for the band edges over many further k-points): 35 s on 16 vCPUs (AMD EPYC)."]}}